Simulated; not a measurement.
{"material": "amorphous SiO₂/largely crystalline HfO₂ with an oxide layer of 50% Gd and 50% La", "family": "dipole layers between amorphous silica and largely crystalline hafnia", "design": {"dopant": "La", "codopant": "Gd", "share": 50}, "added_cations_1e14_per_cm2": {"Gd": 3.63, "La": 3.63}, "method": "Learned potentials made this structure. NEP89 quenched the two films, and PET-MAD relaxed them, and then, with every mass set to 25 u, melted the middle of the stack at 5000 K, held it at 3200 K for 4.5 ps, cooled it to 1400 K in 9 ps and then to 100 K, and relaxed it. r²SCAN in VASP at 420 eV (PAW, Γ point, dipole correction) then relaxed it for up to 12 steps, towards 0.12 eV/Å. Atoms tagged 0 stayed where the potentials put them, and those tagged 2 moved as one body. A threshold shift is the vacuum step of a blank, which is the same stack with a layer of HfO₂, less this stack's. The learned potential is poor for open 4f shells, so it melted Y in place of Gd, and only the DFT relaxation tells the two apart. There Gd is trivalent, with its 4f electrons held in the core, so their levels are left out of the gap. Our DFT code has no PAW file of Eu, Gd or Yb with 4f in the core, so VASP calculated these cells. The undoped ones are our DFT code's.", "check_against_measurements": "This method missed its check: for six elements, differences between mean shifts were 0.32 V off, where 0.25 was allowed and predicting no change gives 0.44. That supports a large change's direction, and not its size. The other quantities are unchecked. Measured with Gd alone, in other stacks: about −0.35 V from a cap of unknown dose, though +0.11 V without the gate's silicon overlayer (Caraveo-Frescas et al., Applied Physics Letters, 2012).", "limits": "There is no silicon channel, gate metal or fixed charge, and the layer was put at the interface by hand. The potentials have no explicit long-range electrostatics. PET-MAD's energies favour large dipoles more than r²SCAN's do, so it probably exaggerates differences between layers. The slab's free faces can set its gap. The melt's height is fixed by an assumed volume for each oxide, which the added thickness mostly repeats.", "note": "This is one small glass. Its step scatters from glass to glass by 0.6 to 1.2 V, depending on the layer, so only the mean of many is a prediction. A state's shares are of its weight inside VASP's PAW spheres, and another division would give other shares.", "zero_of_the_shifts": "The blank only adds HfO₂ to HfO₂, which should shift nothing, yet its vacuum step lies 0.26 ± 0.05 V from that of the stack with no layer, for an unknown cause. So the zero of these shifts is unsure by about that much, and those from the blank were mostly more negative than the measured ones.", "threshold_shift_of_all_cells_V": {"mean": -0.617, "standard_error": 0.077, "cells": 128, "mean_from_the_stack_with_no_layer": -0.352}, "r2SCAN": {"vacuum_step_hafnia_less_silica_eV": -0.995, "slab_gap_eV": 4.141, "highest_filled_state_shares": {"Si": 0.0, "O": 0.91, "Hf": 0.02, "Gd": 0.03, "La": 0.04}, "lowest_empty_state_shares": {"Si": 0.0, "O": 0.16, "Hf": 0.78, "Gd": 0.03, "La": 0.02}, "threshold_shift_V": -0.606, "largest_force_left_eV_per_angstrom": 0.137, "dopants": {"Gd": {"effective_coordination_number": 4.94, "oxygen_bond_angstrom": 2.269, "share_of_its_oxygens_on_Si": 0.33, "share_of_its_oxygens_on_Hf": 0.67}, "La": {"effective_coordination_number": 5.2, "oxygen_bond_angstrom": 2.404, "share_of_its_oxygens_on_Si": 0.45, "share_of_its_oxygens_on_Hf": 0.55}}, "Si_O_Si_bridges": 42, "oxygens_on_one_Si": 12, "O_O_bonds": 0}, "structure_from_the_learned_potentials": {"cell_angstrom": [10.5, 10.5, 29.0], "elements": "Si Si Si Si O Si O O O O O O O O Si O Si O O O O Si Si O Si O Si Si O Si O Si O O Si O O Si Si O Si O O O Si O Si O O O O O O O O Si O O O Si O O O O O O Si O O O Si O O O O Hf Hf Hf O O Hf O Hf O Hf O O Hf O O Hf Hf O O Hf Hf O O Hf Hf O O O O Hf O O Hf O Hf O O Hf O O O O O O O Hf O O O O Hf Hf O O O O O Hf Hf O O O O O O O O Hf Hf O Gd O O O Gd La Gd O O O O Gd O O La O La O La", "tags": "10110101010010101001100110010000001010010001110011011111001011010101111012222222211112211112212111111122111221212121221211121121221112221212222211111111111111111111", "positions_angstrom": [[4.216, 0.196, 13.912], [0.029, 0.477, 6.06], [4.173, 1.167, 10.94], [1.372, 1.114, 9.721], [0.359, 4.674, 5.42], [9.319, 2.544, 10.888], [9.82, 3.483, 7.442], [8.74, 1.125, 11.566], [0.684, 6.24, 7.63], [6.981, 9.678, 11.852], [0.181, 1.954, 5.408], [3.672, 9.9, 7.712], [9.402, 9.1, 12.236], [10.15, 7.222, 5.431], [4.385, 3.857, 9.378], [7.643, 7.976, 5.509], [10.341, 6.109, 8.993], [6.54, 6.491, 7.307], [8.519, 3.264, 5.14], [5.7, 10.456, 14.651], [1.729, 4.749, 12.44], [5.299, 6.483, 8.319], [2.772, 0.63, 7.11], [3.188, 1.017, 14.864], [8.414, 10.033, 11.288], [7.267, 3.893, 7.362], [9.726, 9.904, 8.58], [1.815, 4.984, 10.864], [4.418, 3.445, 7.811], [9.18, 8.419, 5.936], [9.658, 9.838, 5.26], [4.358, 3.107, 6.241], [4.987, 6.878, 5.229], [2.139, 1.494, 8.338], [3.408, 9.148, 17.465], [1.559, 10.446, 6.268], [3.917, 9.128, 13.488], [0.732, 6.16, 6.0], [6.57, 6.749, 5.719], [5.152, 7.971, 9.005], [3.713, 6.039, 5.891], [9.44, 8.628, 7.555], [3.912, 6.239, 7.495], [4.812, 2.557, 10.309], [4.123, 9.233, 9.119], [0.44, 4.98, 9.992], [8.556, 4.02, 8.317], [9.779, 0.637, 7.504], [4.528, 1.065, 12.52], [2.331, 1.214, 17.718], [2.232, 6.563, 5.498], [0.259, 2.151, 10.214], [5.316, 5.238, 9.416], [1.385, 8.71, 11.925], [8.398, 3.1, 9.642], [0.279, 9.011, 13.142], [7.074, 5.351, 5.069], [8.817, 5.601, 8.64], [9.39, 3.578, 12.072], [9.993, 3.36, 5.831], [0.648, 7.768, 14.135], [2.542, 1.076, 10.836], [3.708, 4.437, 5.543], [0.592, 10.167, 9.47], [3.584, 1.677, 6.152], [2.916, 4.189, 9.975], [7.146, 3.866, 5.737], [4.737, 10.384, 10.088], [2.708, 8.736, 9.688], [8.552, 9.826, 9.68], [1.544, 7.992, 10.473], [5.812, 2.971, 5.507], [0.798, 0.16, 20.378], [0.765, 6.679, 23.878], [7.768, 6.679, 23.871], [4.268, 0.06, 22.401], [6.017, 2.724, 23.501], [7.768, 0.062, 22.402], [6.017, 4.195, 22.108], [9.52, 6.724, 21.916], [9.517, 2.724, 23.508], [2.955, 4.169, 17.661], [8.432, 6.84, 16.189], [4.846, 4.434, 15.756], [2.138, 7.319, 19.838], [6.019, 6.723, 21.916], [9.518, 4.195, 22.117], [6.08, 1.0, 19.721], [5.739, 5.573, 18.173], [3.741, 5.728, 20.093], [1.068, 7.309, 16.227], [7.768, 5.31, 22.398], [7.764, 3.872, 23.928], [3.828, 2.581, 19.652], [0.768, 5.312, 22.404], [3.976, 5.775, 17.018], [1.132, 2.649, 19.755], [8.247, 8.065, 19.783], [6.163, 9.33, 16.496], [2.52, 0.928, 19.688], [7.208, 7.842, 17.49], [8.757, 3.176, 19.342], [2.514, 1.475, 21.919], [2.516, 9.448, 22.117], [9.854, 1.622, 19.783], [2.917, 9.084, 19.025], [0.879, 5.479, 20.24], [0.766, 0.062, 22.404], [6.019, 1.472, 21.918], [7.313, 4.311, 18.685], [2.514, 6.726, 21.92], [2.753, 6.372, 15.464], [4.268, 5.311, 22.4], [7.874, 5.516, 14.8], [4.269, 6.677, 23.874], [8.667, 5.661, 17.951], [9.516, 9.446, 22.112], [4.268, 3.87, 23.927], [4.351, 0.167, 20.339], [6.018, 9.444, 22.112], [8.587, 9.508, 18.292], [7.996, 0.448, 20.186], [7.615, 5.496, 20.288], [0.767, 1.43, 23.879], [6.389, 9.758, 18.698], [9.494, 6.498, 19.765], [2.517, 2.724, 23.504], [4.486, 7.893, 17.219], [7.766, 9.121, 23.929], [0.764, 9.122, 23.929], [2.139, 6.668, 17.937], [9.78, 8.298, 16.91], [2.559, 4.09, 19.601], [2.516, 7.974, 23.505], [4.268, 9.119, 23.928], [0.768, 3.872, 23.931], [0.326, 7.949, 19.595], [7.768, 1.429, 23.878], [4.443, 10.36, 17.112], [4.267, 1.428, 23.873], [2.518, 4.197, 22.115], [9.517, 1.475, 21.922], [6.018, 7.973, 23.501], [9.516, 7.973, 23.502], [5.186, 6.36, 13.101], [6.19, 7.389, 19.483], [0.258, 10.321, 14.052], [6.24, 2.495, 18.39], [10.28, 5.882, 15.845], [1.084, 0.677, 15.969], [2.895, 6.82, 13.247], [6.032, 8.376, 13.222], [7.766, 10.455, 16.608], [10.146, 2.164, 15.253], [7.458, 2.849, 14.21], [7.165, 8.174, 15.025], [6.157, 4.567, 14.066], [0.127, 7.539, 9.782], [2.316, 6.577, 10.801], [9.836, 4.14, 14.207], [9.915, 0.501, 18.123], [4.236, 2.296, 16.85], [2.127, 9.132, 16.463], [8.304, 0.898, 14.408]]}, "structure_after_r2SCAN": {"cell_angstrom": [10.5, 10.5, 29.0], "elements": "Si Si Si Si O Si O O O O O O O O Si O Si O O O O Si Si O Si O Si Si O Si O Si O O Si O O Si Si O Si O O O Si O Si O O O O O O O O Si O O O Si O O O O O O Si O O O Si O O O O Hf Hf Hf O O Hf O Hf O Hf O O Hf O O Hf Hf O O Hf Hf O O Hf Hf O O O O Hf O O Hf O Hf O O Hf O O O O O O O Hf O O O O Hf Hf O O O O O Hf Hf O O O O O O O O Hf Hf O Gd O O O Gd La Gd O O O O Gd O O La O La O La", "tags": "10110101010010101001100110010000001010010001110011011111001011010101111012222222211112211112212111111122111221212121221211121121221112221212222211111111111111111111", "positions_angstrom": [[4.207, 0.231, 13.867], [0.029, 0.477, 6.06], [4.182, 1.178, 10.925], [1.374, 1.13, 9.723], [0.359, 4.674, 5.42], [9.35, 2.586, 10.875], [9.82, 3.483, 7.442], [8.816, 1.153, 11.531], [0.684, 6.24, 7.63], [6.982, 9.827, 11.834], [0.181, 1.954, 5.408], [3.672, 9.9, 7.712], [9.385, 9.096, 12.181], [10.15, 7.222, 5.431], [4.39, 3.861, 9.368], [7.643, 7.976, 5.509], [10.336, 6.112, 8.99], [6.54, 6.491, 7.307], [8.519, 3.264, 5.14], [5.696, 10.485, 14.604], [1.777, 4.751, 12.407], [5.299, 6.483, 8.319], [2.772, 0.63, 7.11], [3.191, 1.064, 14.807], [8.426, 10.081, 11.256], [7.267, 3.893, 7.362], [9.726, 9.904, 8.58], [1.82, 4.984, 10.834], [4.418, 3.445, 7.811], [9.18, 8.419, 5.936], [9.658, 9.838, 5.26], [4.358, 3.107, 6.241], [4.987, 6.878, 5.229], [2.139, 1.494, 8.338], [3.463, 9.184, 17.366], [1.559, 10.446, 6.268], [3.913, 9.172, 13.41], [0.732, 6.16, 6.0], [6.57, 6.749, 5.719], [5.153, 7.971, 9.005], [3.713, 6.039, 5.891], [9.44, 8.628, 7.555], [3.912, 6.239, 7.495], [4.819, 2.562, 10.284], [4.121, 9.232, 9.115], [0.438, 4.98, 9.974], [8.556, 4.02, 8.317], [9.779, 0.637, 7.504], [4.545, 1.116, 12.496], [2.363, 1.275, 17.628], [2.232, 6.563, 5.498], [0.285, 2.195, 10.19], [5.33, 5.238, 9.414], [1.376, 8.745, 11.866], [8.396, 3.106, 9.638], [0.275, 9.042, 13.081], [7.074, 5.351, 5.069], [8.817, 5.601, 8.64], [9.414, 3.645, 12.033], [9.993, 3.36, 5.831], [0.664, 7.805, 14.07], [2.55, 1.078, 10.827], [3.708, 4.437, 5.543], [0.586, 10.181, 9.473], [3.584, 1.677, 6.152], [2.916, 4.199, 9.934], [7.146, 3.866, 5.737], [4.731, 10.379, 10.086], [2.697, 8.734, 9.648], [8.536, 9.838, 9.654], [1.525, 8.006, 10.43], [5.812, 2.971, 5.507], [0.862, 0.24, 20.231], [0.836, 6.769, 23.717], [7.839, 6.769, 23.71], [4.338, 0.15, 22.239], [6.088, 2.814, 23.34], [7.838, 0.152, 22.241], [6.088, 4.285, 21.947], [9.59, 6.814, 21.754], [9.587, 2.814, 23.346], [2.973, 4.225, 17.522], [8.464, 6.909, 16.063], [4.82, 4.474, 15.594], [2.176, 7.377, 19.686], [6.089, 6.813, 21.754], [9.589, 4.285, 21.956], [6.149, 1.05, 19.563], [5.809, 5.594, 17.971], [3.799, 5.819, 19.907], [1.099, 7.349, 16.138], [7.839, 5.4, 22.237], [7.834, 3.962, 23.767], [3.866, 2.682, 19.513], [0.838, 5.402, 22.242], [4.011, 5.808, 16.886], [1.176, 2.728, 19.624], [8.293, 8.101, 19.64], [6.209, 9.389, 16.421], [2.584, 1.03, 19.577], [7.265, 7.903, 17.363], [8.846, 3.232, 19.135], [2.585, 1.565, 21.757], [2.587, 9.538, 21.956], [9.91, 1.685, 19.637], [3.0, 9.103, 18.933], [0.931, 5.557, 20.109], [0.836, 0.152, 22.243], [6.09, 1.562, 21.757], [7.38, 4.354, 18.524], [2.584, 6.816, 21.759], [2.784, 6.452, 15.366], [4.338, 5.401, 22.238], [7.832, 5.571, 14.729], [4.34, 6.767, 23.712], [8.712, 5.736, 17.827], [9.587, 9.536, 21.951], [4.339, 3.96, 23.765], [4.416, 0.262, 20.193], [6.089, 9.534, 21.95], [8.653, 9.537, 18.168], [8.068, 0.528, 20.036], [7.668, 5.516, 20.138], [0.837, 1.52, 23.717], [6.446, 9.798, 18.582], [9.536, 6.554, 19.616], [2.588, 2.814, 23.343], [4.544, 7.929, 17.107], [7.836, 9.211, 23.767], [0.835, 9.212, 23.768], [2.197, 6.698, 17.812], [9.815, 8.388, 16.743], [2.59, 4.163, 19.46], [2.587, 8.064, 23.344], [4.339, 9.209, 23.766], [0.838, 3.962, 23.77], [0.363, 7.985, 19.35], [7.838, 1.519, 23.716], [4.488, 10.407, 17.034], [4.337, 1.518, 23.712], [2.588, 4.287, 21.954], [9.587, 1.565, 21.76], [6.088, 8.063, 23.34], [9.587, 8.063, 23.34], [5.189, 6.406, 12.931], [6.189, 7.422, 19.332], [0.224, 10.358, 13.977], [6.29, 2.539, 18.248], [10.293, 5.942, 15.746], [0.967, 0.665, 16.01], [2.92, 6.85, 13.162], [6.05, 8.416, 13.143], [7.815, 10.506, 16.524], [10.048, 2.163, 15.239], [7.472, 2.871, 14.122], [7.241, 8.28, 14.925], [6.141, 4.57, 13.892], [0.1, 7.556, 9.756], [2.289, 6.585, 10.744], [9.788, 4.131, 14.216], [9.989, 0.533, 17.991], [4.231, 2.348, 16.712], [2.162, 9.147, 16.394], [8.274, 0.887, 14.304]]}, "run_times": ["melt and quench of 2 cells with the learned potential PET-MAD, 64 runs (164 atoms): 2,233 to 5,214 s each on 4 vCPUs (AMD EPYC, Intel Xeon).", "r²SCAN relaxation in VASP, 128 runs (164 atoms): 1,324 to 6,794 s each on 16 vCPUs (AMD EPYC, Intel Xeon).", "HSE06 single point in VASP, 4 runs (164 atoms): 1,535 to 2,508 s each on 16 vCPUs (AMD EPYC)."]}